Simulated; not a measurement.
{"material": "amorphous Zr₇₁Ta₂₉ oxide", "nominal_atomic_percent": {"O": 68.2, "Ta": 9.22, "Zr": 22.58}, "how_its_cells_were_made": "The learned potential PET-MAD-S 1.6 cooled 6 melts of about 101 atoms (starting temperature 4200 to 4500 K) at 92 to 98 K/ps, with its pressure corrected to DFT's, to 45% of their starting temperature, and then to 300 K in a few ps. VASP, in r²SCAN+rVV10 without spin, then relaxed each glass's atoms and volume at 0 K. Springs kept the hot anions from pairing. So fast a quench leaves more disorder than a real glass has, and the composition may really crystallise or unmix.", "cell": "Number 2 of 6. One cell's values scatter about the glass's.", "atoms_in_the_cell": {"O": 66, "Ta": 8, "Zr": 23}, "structure": {"method": "A learned potential's quench, last relaxed in r²SCAN+rVV10 by our DFT code.", "cubic_cell_side_angstrom": 11.014, "positions_angstrom": {"O": [[8.74, 10.59, 8.42], [3.76, 10.37, 5.54], [10.4, 0.51, 6.68], [8.08, 8.55, 0.83], [1.66, 9.45, 1.25], [6.73, 7.99, 4.84], [4.82, 4.07, 10.87], [0.35, 8.86, 3.74], [6.15, 10.59, 5.0], [1.32, 0.12, 3.02], [5.11, 6.93, 9.2], [6.36, 4.5, 8.65], [4.2, 2.34, 8.07], [9.02, 10.1, 3.45], [9.94, 2.95, 7.4], [8.22, 1.36, 5.41], [5.03, 3.53, 2.48], [9.08, 5.45, 9.37], [8.31, 3.81, 2.25], [3.3, 7.87, 0.05], [4.04, 10.75, 8.03], [9.26, 6.07, 4.68], [2.47, 3.58, 3.85], [8.25, 2.52, 9.13], [4.81, 1.33, 10.31], [3.07, 10.35, 10.35], [10.67, 2.76, 4.65], [9.67, 8.13, 6.51], [5.63, 9.1, 0.08], [7.35, 6.26, 0.04], [2.17, 2.31, 1.52], [2.86, 5.5, 8.91], [7.52, 6.34, 6.96], [1.72, 1.56, 8.0], [8.08, 0.37, 11.01], [8.51, 8.0, 9.34], [9.85, 6.14, 1.31], [0.32, 3.9, 2.21], [4.63, 2.28, 5.28], [3.68, 5.93, 3.82], [4.3, 7.67, 6.22], [0.5, 6.11, 3.68], [1.5, 6.64, 6.33], [6.28, 4.89, 4.82], [2.26, 5.18, 0.8], [1.35, 3.76, 6.58], [7.3, 1.25, 2.63], [5.53, 8.77, 2.62], [7.36, 6.36, 2.74], [2.61, 2.62, 10.19], [0.97, 9.25, 6.19], [6.93, 2.92, 0.28], [2.73, 8.11, 8.51], [3.19, 9.01, 3.47], [0.58, 9.9, 9.09], [4.22, 0.41, 1.83], [6.51, 1.33, 7.69], [3.74, 4.87, 6.62], [0.66, 4.02, 9.26], [5.17, 6.28, 1.24], [10.43, 8.9, 0.43], [10.07, 3.06, 10.95], [0.21, 7.01, 10.03], [1.69, 1.21, 5.17], [10.32, 1.12, 1.99], [6.25, 9.42, 8.57]], "Ta": [[9.77, 3.76, 9.18], [9.54, 7.25, 10.83], [7.41, 6.33, 5.14], [7.71, 0.22, 4.07], [6.59, 7.6, 1.53], [3.13, 0.91, 9.2], [0.44, 2.16, 6.26], [3.08, 6.7, 7.24]], "Zr": [[4.15, 2.24, 1.07], [4.49, 8.98, 9.31], [4.97, 0.8, 6.43], [10.81, 10.05, 2.18], [6.11, 2.71, 9.35], [4.89, 8.87, 4.67], [7.54, 9.73, 10.05], [6.46, 4.52, 1.46], [3.89, 5.91, 10.66], [2.1, 5.3, 2.91], [10.43, 9.67, 7.54], [3.74, 9.55, 1.49], [9.74, 5.06, 2.92], [4.37, 4.19, 4.73], [1.01, 2.09, 3.25], [8.53, 1.3, 7.45], [1.36, 8.66, 10.4], [1.1, 3.57, 0.26], [8.58, 1.88, 1.13], [7.05, 6.31, 8.9], [1.93, 10.15, 4.69], [0.0, 7.51, 5.22], [2.59, 3.66, 8.08]]}}, "density": {"method": "The volume that VASP's r²SCAN+rVV10 gave after the learned potential's quench.", "known_error": "It was 4% from the measured density (root mean square) in 45 oxide glasses and dense films.", "g_per_cm3": 5.72}, "thermal_conductivity": {"method": "Calculated by the harmonic theory of Allen and Feldman, in r²SCAN+rVV10 without spin, by our plane-wave PAW DFT code. That relaxed the cell's atoms again at its volume, to 0.003 eV/Å, and found its force constants by perturbation theory, at 500 eV and Γ. They were interpolated to 4×4×4 wavevectors, with the long-ranged forces of the Born charges. A mode's diffusivity sums its couplings to the others by the heat flux, and we gave that sum's delta function a Gaussian's standard deviation of 1.1 meV, which is four spacings of the lower half of the modes. The modes have Bose–Einstein statistics, and the structure is frozen at every temperature. Anharmonicity, the long free paths of sound waves, any electrons' heat and a film's interfaces are left out.", "known_error": "It usually reads low, and it failed its check on films. For about 55 bulk oxide glasses at room temperature, it gave a median 0.8 of the measured value, and 0.65 to 1.1 for eight in ten. About a quarter of those were measured as diffusivities, which we multiplied by our own heat capacities. For 19 oxide and nitride films the median was 0.8 too, but that range was 0.5 to 1.6, and it predicted the changes between one laboratory's films no better than assuming none. In–Zn and In–Ga–Zn oxides read 0.45 to 0.75, and no oxide of Hf or Zr could be checked. Other temperatures are nearly unchecked, and the cold values can be much lower still, as Si₃N₄'s was at 100 K.", "cautions": ["Some of these results are doubtful; see the notes after them."], "at_300_k_w_per_m_k": 0.823, "along_x_y_and_z_at_300_k_w_per_m_k": [0.796, 0.827, 0.846], "by_temperature_w_per_m_k": {"100 K": 0.42, "150 K": 0.574, "200 K": 0.684, "250 K": 0.765, "300 K": 0.823, "400 K": 0.898, "500 K": 0.94, "600 K": 0.966}, "notes_on_the_results": {"cautions": ["In this cell, some interpolated modes away from Γ are imaginary, and are left out.", "In this cell, halving or doubling the Gaussian changes the value at 100 K by 13%."]}}, "dielectric_response": {"method": "Perturbation theory in r²SCAN+rVV10 by our DFT code, on a shifted 2×2×2 mesh, with the ions' part from the harmonic modes at Γ. One soft mode can dominate that part in a cell.", "known_error": "These weren't themselves checked against measurements. In 356 oxide cells both constants were a median 2% above those of a method in VASP, whose static constant erred by about 25% against measured oxides. That one was 1.6 to 1.8 times too high for five of nine films with much La or Zr, and only 0.4 to 0.6 of the four highest measured constants, those of Nb₂O₅, SrTa₂O₆, LaLuO₃ and a bismuth borate.", "electronic_dielectric_constant": 4.24, "static_dielectric_constant": 18.0, "mean_born_charges_e": {"O": -2.46, "Ta": 5.58, "Zr": 5.12}}, "run_times": ["r²SCAN+rVV10 relaxation, perturbation theory with a field and Allen–Feldman sums in our DFT code (97 atoms): 546 s on 16 vCPUs (AMD EPYC)."]}